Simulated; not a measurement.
{"formula": "FeP4", "space_group": "P2_1/c", "property": "point defect", "of": {"defect": "O on P's site", "site": ["P", "4e", 0.3455, 0.1072, 0.1465]}, "method": {"name": "HSE06 supercell at one k-point, with the atoms held where r²SCAN left them after a search in PBEsol, and corrected for its size, with a higher spin's energy counted from its closed shell's by a second code", "program": "VASP 6.6.1, with our DFT code for the band gap and the permittivities, our DFT code for the step to the valence-band top, our DFT code for the energy of a higher spin against its closed shell, and pydefect 0.10.1 for the correction", "known_error": "Twenty donors' levels were 0.13 eV from measured ones on average, but the eight deeper than 0.1 eV were 0.3 off and the worst 1.2. Any check of this hybrid's levels against measurement, here or in the notes, used r²SCAN's step from the supercell's highest filled level to the valence-band top. None was repeated with the hybrid's own step, which is used here. That step is calculated in our DFT code, and is taken to be the same in VASP. None of those checks against measurement had a state whose energy was counted from its closed shell's by a second code, as one is here."}, "notes": ["HSE06 may make the gap of a non-magnetic compound of Fe far too wide, as it does pyrite's by over 1 eV, so levels may lie nearer one edge or both than is given.", "The remaining notes are on the crystal's structure and ground state.", "A real form can lie above another if it is made at high pressure or temperature. DFT can also misrank two forms, as r²SCAN puts rutile above anatase, and hcp Co above bcc.", "r²SCAN puts the magnetic metals Cr, Fe and Co too low in energy beside many of their compounds, so one that has been made can seem unstable, most of all where that element is among its competing phases.", "The gap in r²SCAN is typically 20 to 30% too narrow, by our tests."], "caution": "The crystal's structure or ground state is in some doubt; see the notes after the results.", "values": {"host_band_gap_eV": 2.04, "stable_charges": [1, 0, -1], "transition_levels": [{"charges": "+1/0", "above_valence_band_eV": 1.13, "below_conduction_band_eV": 0.91}, {"charges": "0/-1", "above_valence_band_eV": 1.44, "below_conduction_band_eV": 0.6}]}, "structure": {"cell": {"a": 4.615, "b": 13.641, "c": 6.997, "beta": 101.57}, "sites": [["Fe", "2a", 0, 0, 0], ["Fe", "4e", 0.1426, 0.1695, 0.3812], ["P", "4e", 0.0725, 0.7249, 0.8644], ["P", "4e", 0.1961, 0.5535, 0.2506], ["P", "4e", 0.2636, 0.6129, 0.6953], ["P", "4e", 0.3455, 0.1072, 0.1465], ["P", "4e", 0.3686, 0.056, 0.5706], ["P", "4e", 0.4927, 0.2195, 0.9686]], "relaxed_in": "r²SCAN", "starting_structure": "a calculated one from the Materials Project"}, "ground_state": {"method": "r²SCAN", "program": "our DFT code", "energy_above_hull_meV_per_atom": 6, "magnetic_order": "none"}, "notes_on_the_results": {"notes": ["Charges from +1 to −1 were calculated, in a supercell of 120 atoms whose images lie 10.4 Å apart. There, at one mean-value k-point, away from Γ, VASP relaxed twelve defect structures with PBEsol, and then, with r²SCAN, the best at each charge that the defect held. A relaxation stops, often at its first step in the second functional, once it is predicted to gain under 4 meV more in the first or 8 meV in the second, and that gain is counted. One that runs out of steps may have up to 50 meV left. The size correction (after Kumagai and Oba) uses a static permittivity of 19 to 21 by axis. Of three sites it is on the one that is lowest at a charge of +1, by 0.57 and 0.73 eV in PBEsol. Its other charges were started only there, and on another site its levels may differ. Of the six sites that P has, only three were calculated.", "VASP then ran HSE06 on three of the defect's structures and on the perfect cell, with the atoms held. Those are the states that were stable in r²SCAN or might become so, and the hybrid hasn't tested any other charge. The valence-band top is the perfect cell's highest level, moved by HSE06's own step from its k-point to the true top, and the gap of 2.0 eV is HSE06's by our DFT code. The step from the perfect cell's highest filled level to the valence-band top is 0.19 eV, by two HSE06 runs in our DFT code on r²SCAN's structures: the perfect supercell at its one k-point, and the crystal's own cell on a k-mesh. Having only one k-point shifts that level, usually downwards through the exact exchange, and counting the step from it cancels that error.", "As the Fermi level rises through the gap, the defect's charge goes from +1 to 0, then −1. (+1/0) lies 1.13 eV above the valence-band top and 0.91 eV below the conduction-band bottom. (0/−1) lies 1.44 eV above the valence-band top and 0.60 eV below the conduction-band bottom.", "At a charge of +1, it has 2 P at 1.71 to 1.81 Å, where P had 2 P at 2.17 to 2.22 Å and 2 Fe at 2.22 to 2.25 Å (of which 2 Fe are now 2.49 to 2.74 Å away), and lies 0.5 Å off the site. At a charge of 0, with one unpaired electron and 70% of the atoms' spin on one Fe, it has 2 P at 1.68 to 1.77 Å, where P had 2 P at 2.17 to 2.22 Å and 2 Fe at 2.22 to 2.25 Å (of which 2 Fe are now 2.62 to 2.80 Å away), and lies 0.6 Å off the site. At a charge of −1, with two unpaired electrons and 81% of the atoms' spin on two Fe, it has 2 P at 1.67 to 1.75 Å, where P had 2 P at 2.17 to 2.22 Å and 2 Fe at 2.22 to 2.25 Å (of which 2 Fe are now 2.68 to 2.85 Å away), and lies 0.6 Å off the site.", "Where a closed shell's last filled and first empty orbitals lay close in energy and were at least partly localised, our DFT code relaxed it in r²SCAN both without spin and as a triplet. For the charge of −1, where they lay 0.45 eV apart, the triplet was then relaxed in VASP too, and there it lies 0.06 eV lower than the closed shell, and so takes its place. So the spin at −1 is unsure in r²SCAN. Our DFT code then ran HSE06 on both spins, each held at its own structure in r²SCAN. The higher spin's energy is VASP's for the closed shell plus our DFT code's difference, and its atoms' spins are our DFT code's, by Hirshfeld's partition. In HSE06 the triplet at −1 is 0.63 eV lower than the closed shell, and takes its place. No state with opposed spins and no net moment was sought.", "Each charge's spin was chosen at a k-point that splits degenerate levels, and in PBEsol unless another came close there or a triplet was run as above, so a higher one may be the true one. Only the nearest neighbours are listed, so longer bonds may be left out.", "The remaining notes are on the crystal's structure and ground state.", "The crystal lies 6 meV per atom above another structure of this formula, a measured one (COD 1539808) in space group C2/c."]}, "run_times": {"this_property": ["Our DFT code, r²SCAN single point (30 atoms, 20 k-points): 12 s on 4 vCPUs (Intel Xeon 6975P-C).", "Our DFT code, HSE06 single point with band energies (30 atoms, 36 k-points, bands at 7 k-points): 5.0 min on 32 vCPUs (AMD EPYC).", "Our DFT code, r²SCAN single point with band energies (30 atoms, 56 k-points, bands at 4 k-points): 18 s on 4 vCPUs (AMD EPYC).", "Our DFT code, r²SCAN DFPT Γ-point phonons, permittivity and Born charges with their ground state (30 atoms, 56 k-points, further k-points of its own for the field's response): 2.9 min on 16 vCPUs (AMD EPYC).", "pydefect, finite-size charge corrections, 17 runs: 2 to 5 s each on 4 vCPUs, summing to 47 s.", "Our DFT code, r²SCAN relaxation of a supercell's atoms, to compare its spins (120 atoms, 1 k-point, 3 steps): 3.1 min on 4 vCPUs (Intel Xeon).", "Our DFT code, r²SCAN relaxation of a supercell's atoms, to compare its spins (120 atoms, 1 k-point, spin-polarised, 5 steps): 3.4 min on 16 vCPUs (Intel Xeon).", "Our DFT code, HSE06 single point of a supercell, to compare its spins, 2 runs (120 atoms, 1 k-point): 5.7 min and 15 min (spin-polarised) on 4 vCPUs (Intel Xeon).", "Our DFT code, HSE06 single point of the perfect supercell for the step to the valence-band top (120 atoms, 1 k-point): 28 s on 16 vCPUs (Intel Xeon).", "Our DFT code, HSE06 single point with band edges for the step to the valence-band top (30 atoms, 48 k-points): 1.9 min on 16 vCPUs (Intel Xeon).", "Its runs, timed or not, include those on the perfect crystal, and the semilocal search for the defect's structures."]}}